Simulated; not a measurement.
{"formula": "ScFe2Si2", "space_group": "I4/mmm", "property": "electric field gradients and quadrupole couplings", "method": {"name": "r²SCAN", "program": "dft", "known_error": "In our tests on 74 crystals, none a known magnet or with a U, 83 quadrupole couplings lay typically 10% from the measured ones, but small ones can be far off, and in four salts with nearly degenerate d orbitals Fe's Mössbauer splittings were mostly 1.6 to 3 times too large."}, "notes": ["The gradients are for atoms at rest. Vzz is the tensor's principal value of largest size. A coupling is the size of eQVzz/h, for the isotope's tabulated quadrupole moment Q (Stone, IAEA, INDC(NDS)-0833, 2021).", "The gradients are those of the magnetic state, whose order, uneven filling of the orbitals or slight distortion can give a site a gradient or an asymmetry that the structure's symmetry forbids. Where it makes a site's atoms differ, the largest is given. An NQR line leaves out the hyperfine field of that order, which would split it.", "The remaining notes are on the crystal's structure and ground state.", "r²SCAN puts the magnetic metals Cr, Fe and Co too low in energy beside many of their compounds, so one that has been made can seem unstable, most of all where that element is among its competing phases.", "r²SCAN can give a metal moments that are too large, or that the real one lacks, and can choose the wrong order."], "caution": "Some of these results are doubtful; see the notes after them.", "structure": {"cell": {"a": 3.705, "c": 10.472}, "sites": [["Sc", "2a", 0, 0, 0], ["Fe", "4d", 0, 0.5, 0.25], ["Si", "4e", 0, 0, 0.3903]], "relaxed_in": "r²SCAN", "starting_structure": "a calculated one from the Alexandria database"}, "values": {"sites": {"Sc": {"Vzz_1e21_V_per_m2": 0.07, "asymmetry": 0.0, "Vzz_axis": "along c", "isotope": "45Sc", "quadrupole_coupling_size_MHz": 0.382, "highest_NQR_line_MHz": 0.082}, "Fe": {"Vzz_1e21_V_per_m2": 0.55, "asymmetry": 0.0}, "Si": {"Vzz_1e21_V_per_m2": 0.33, "asymmetry": 0.0}}}, "ground_state": {"method": "r²SCAN", "program": "dft", "energy_above_hull_meV_per_atom": 30, "magnetic_order": "ferromagnetic"}, "notes_on_the_results": {"notes": ["At Fe and Si, a coarser mesh of k-points may change the gradient by up to a quarter, or by 0.04 × 10²¹ V/m² where it is small.", "The remaining notes are on the crystal's structure and ground state.", "The crystal lies 30 meV per atom above another structure of this formula, a measured one (COD 8104171) in space group Pbcm."]}, "run_times": {"this_property": ["r²SCAN single point with electric field gradients (5 atoms, 6,561 k-points, spin-polarised): 30 s on 16 vCPUs (Intel Xeon).", "r²SCAN single point with electric field gradients (5 atoms, 2,700 k-points, spin-polarised): 84 s on 4 vCPUs (Intel Xeon).", "Together these used 14 vCPU-minutes."]}}